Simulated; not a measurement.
{"formula": "Mg14NiVO16", "space_group": "Pmmm", "property": "Bader charges", "method": {"name": "r²SCAN+U (U = 2.4 eV on Ni and 1 eV on V), with Bader's analysis of the density", "program": "our DFT code", "known_error": "In our tests on over 100 crystals, our DFT code's and VASP's mean charges of an element differed by 0.01 e in the median, and by about 0.3 e at most, in perchlorates, where our DFT code's match a calculation with all the electrons."}, "notes": ["Sites are numbered by element in the order of the structure's list, and are given only where an element's atoms differ by 0.05 e or more.", "A Bader charge is not an oxidation state: in a salt it's usually smaller, and in an alloy it also counts how the atoms share the space.", "Our own script averages the atoms' charges, and gives any maximum of the density on a bond between two like atoms of a non-metal or metalloid to those atoms.", "The remaining notes are on the crystal's structure and ground state.", "In our tests on oxides, the gap in r²SCAN with a U missed measured ones by 0.5 eV on average, and was about as often too wide as too narrow.", "r²SCAN+U can choose the wrong magnetic order, or give one to a crystal that really has none."], "caution": "The crystal's structure or ground state is in some doubt; see the notes after the results.", "structure": {"cell": {"a": 4.214, "b": 8.422, "c": 8.425}, "sites": [["Mg", "1a", 0, 0, 0], ["Mg", "1c", 0, 0, 0.5], ["Mg", "2o", 0.5, 0.2511, 0], ["Mg", "2p", 0.5, 0.2493, 0.5], ["Mg", "2s", 0.5, 0, 0.2498], ["Mg", "2t", 0.5, 0.5, 0.2481], ["Mg", "4u", 0, 0.2502, 0.249], ["Ni", "1e", 0, 0.5, 0], ["V", "1g", 0, 0.5, 0.5], ["O", "1b", 0.5, 0, 0], ["O", "1d", 0.5, 0, 0.5], ["O", "1f", 0.5, 0.5, 0], ["O", "1h", 0.5, 0.5, 0.5], ["O", "2m", 0, 0.2486, 0], ["O", "2n", 0, 0.2452, 0.5], ["O", "2q", 0, 0, 0.2492], ["O", "2r", 0, 0.5, 0.2459], ["O", "4v", 0.5, 0.2507, 0.2499]], "relaxed_in": "r²SCAN+U (U = 2.4 eV on Ni and 1 eV on V)", "starting_structure": "a calculated one from the Materials Project"}, "values": {"mean_charges_e": {"Mg": 1.74, "Ni": 1.25, "V": 1.44, "O": -1.7}, "charges_of_unlike_sites_e": {"O1": -1.74, "O2": -1.74, "O3": -1.59, "O4": -1.65, "O5": -1.66, "O6": -1.7, "O7": -1.74, "O8": -1.62, "O9": -1.74}, "mean_basin_volumes_Å3": {"Mg": 4.5, "Ni": 8.6, "V": 9.3, "O": 13.7}}, "ground_state": {"method": "r²SCAN+U", "program": "our DFT code", "energy_above_hull_meV_per_atom": 32, "magnetic_order": "antiferromagnetic"}, "notes_on_the_results": {"notes": ["The remaining notes are on the crystal's structure and ground state.", "The lowest calculated mixture of competing phases rests on the fitted energy of Ni, with which that metal's compounds are usually off by 0.1 eV for each of its atoms, and seldom by over 0.3. Alloys and other metal-rich compounds of Ni are left out in r²SCAN+U, and one of them might lower the mixture."]}, "run_times": {"this_property": ["Our DFT code, r²SCAN+U single point with Bader charges (64 atoms, 90 k-points, spin-polarised): 1.8 min on 16 vCPUs (AMD EPYC)."]}}